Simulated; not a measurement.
{"formula": "BaNb4O6", "space_group": "P4/mmm", "property": "Bader charges", "method": {"name": "r²SCAN, with Bader's analysis of the density", "program": "our DFT code", "known_error": "In our tests on over 100 crystals, our DFT code's and VASP's mean charges of an element differed by 0.01 e in the median, and by about 0.3 e at most, in perchlorates, where our DFT code's match a calculation with all the electrons."}, "notes": ["Sites are numbered by element in the order of the structure's list, and are given only where an element's atoms differ by 0.05 e or more.", "A Bader charge is not an oxidation state: in a salt it's usually smaller, and in an alloy it also counts how the atoms share the space.", "Our own script averages the atoms' charges, and gives any maximum of the density on a bond between two like atoms of a non-metal or metalloid to those atoms.", "Electrons between the atoms, as in an electride, count as an atom's unless the density has a maximum there."], "structure": {"cell": {"a": 4.192, "c": 8.215}, "sites": [["Ba", "1a", 0, 0, 0], ["Nb", "2e", 0, 0.5, 0.5], ["Nb", "2h", 0.5, 0.5, 0.2536], ["O", "1b", 0, 0, 0.5], ["O", "1c", 0.5, 0.5, 0], ["O", "4i", 0, 0.5, 0.243]], "relaxed_in": "r²SCAN", "starting_structure": "a calculated one from the Materials Project"}, "values": {"mean_charges_e": {"Ba": 1.61, "Nb": 1.58, "O": -1.32}, "charges_of_unlike_sites_e": {"Nb1": 1.26, "Nb2": 1.89}, "mean_basin_volumes_Å3": {"Ba": 22.0, "Nb": 12.5, "O": 12.1}}, "ground_state": {"method": "r²SCAN", "program": "our DFT code", "energy_above_hull_meV_per_atom": 0, "magnetic_order": "none"}, "run_times": {"this_property": ["Our DFT code, r²SCAN single point with Bader charges (11 atoms, 576 k-points): 12 s on 4 vCPUs (AMD EPYC)."]}}